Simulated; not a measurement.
{"title": "Co-reactant's ligand exchange, on hydroxylated anatase TiO₂(001), with 4.7 terminal OH per nm²: first Ti(NEtMe)₄ binds at O–H and loses NEtMe as HNEtMe; and in this step H₂O replaces the grafted group's NEtMe with OH, releasing HNEtMe", "sort": "co-reactant's ligand exchange", "process": "Steps of this sort occur in a co-reactant's half-cycle of atomic layer deposition. These molecules and this surface are one of many combinations that were calculated for comparison, and need not be a working process.", "equation": "O–Ti(NEtMe)₃* + H₂O → O–Ti(NEtMe)₂(OH)* + HNEtMe", "notation": "A star marks what is bound to the surface. The atoms before a grafted atom count the surface's hydrogens that its ligands have taken, and it may be bonded to more. NEtMe is ethylmethylamido.", "surface": "hydroxylated anatase TiO₂(001), with 4.7 terminal OH per nm², carrying the product of O–H* + Ti(NEtMe)₄ → O–Ti(NEtMe)₃* + HNEtMe. Its Ti atom is bonded to one O of the face's own", "molecules": ["Ti(NEtMe)₄, tetrakis(ethylmethylamido)titanium", "H₂O, water", "HNEtMe, ethylmethylamine"], "series": [{"series": "on several surfaces: first Ti(NEtMe)₄ binds at X–H and loses NEtMe as HNEtMe; and in this step H₂O replaces the grafted group's NEtMe with OH, releasing HNEtMe", "what_changes": "the surface", "here": "hydroxylated anatase TiO₂(001), with 4.7 terminal OH per nm²"}, {"series": "on hydroxylated anatase TiO₂(001), with 4.7 terminal OH per nm²: first TiL₄ binds at O–H and loses L as HL; and in this step H₂O replaces the grafted group's L with OH, releasing HL", "what_changes": "the ligand L", "here": "NEtMe"}], "method": {"slab": "The slab was cut from the bulk crystal, with 4 trilayers, of which the lowest 2 are held. Split water has opened every third row of its Ti–O–Ti bridges, at places that were sought with the learned potential PET-MAD and ranked in r²SCAN+rVV10. Its back has the same ending, which is held too. The cell has r²SCAN+rVV10's own lattice constants. The spacing of the opened rows is this cell's, and the slab leaves out the real clean face's reconstruction. One OH in six gives no hydrogen bond. For this record DFT relaxed all but the 63 held atoms of the slab's 162 (Ti₃₇C₉H₃₅N₃O₇₈), in a periodic cell of 11.33 by 11.33 Å at 90° (1.28 nm²) that is 30 Å high.", "dft": "Plane-wave PAW DFT in our DFT code, with a cutoff of 540 eV (around which the plane waves fade out), a 2×2 mesh of k-points shifted from Γ by 0.5 and 0.5 of a step, Gaussian smearing of 0.01 eV and a dipole correction. Each gas is one molecule in a box, at the same cutoff. Structures were converged on r²SCAN+rVV10's own forces, to 0.03 eV/Å unless a doubt says otherwise, by our optimiser, in which a learned potential only chooses the next point. Each energy is then a single point with a search for lower electronic states, magnetic ones included. The values in HSE06-D3(BJ), rev-vdW-DF2 and RPBE are such single points on r²SCAN+rVV10's structures, and not those methods' own minima or saddles. RPBE has no dispersion term, so can put a state that dispersion binds, as it does a large adsorbed molecule, far too high.", "search": "Paths were searched with the potential PET-MAD (PET-MAD-S 1.6, learned from r²SCAN without spin), with D3(BJ) added. From 7 choices of reacting atoms it relaxed 408 poses with the bonds half made, tried to climb from 58 of them to saddles, and drove the bonds from 30 other starts, and found 59 paths, repeats included. The choices were of these sorts: at the grafted Ti, with the molecule's hydrogen going straight to the NEtMe; at the grafted Ti, with the molecule's proton passed on by an OH bonded to one Ti. A second learned potential made 155 further searches for saddles and relaxed 200 poses of the adsorbed gas. 5 of the lowest paths were then tried in DFT. The record gives one that runs downhill from the gas if there is one, and otherwise the lowest, preferring those without side reactions. Each saddle has a negative curvature in DFT, and was followed down on both sides. A lower path, or another reaction altogether, may exist. Any barrier between the gas and the path's start wasn't searched for in DFT.", "zero_point_terms": "They are harmonic, from the vibrations of 18 atoms at and around the reacting bonds, with all the others held. Each is for r²SCAN+rVV10's own states, and needn't suit a method whose value is between others. None is given for a value whose free molecule isn't wholly among those atoms.", "warnings": "The optimiser's points go through the program's interface for dynamics, which can warn of a trajectory's energy whenever the search jumps to an unrelated structure. A real change of electronic state at a given structure shows against its single point, and is then listed as a doubt."}, "known_errors": ["This sort of step missed our check against measurements. Against 4 measured apparent activation energies, of silanes with silica's OH and of water with Al–CH₃, with zero-point terms added, r²SCAN+rVV10 was off by 0.27 eV on average (31% of their mean size), and too low in 2. On the same structures the error was 0.26 eV (30%) in HSE06-D3(BJ), 0.28 eV (33%) in rev-vdW-DF2, 0.48 eV (56%) in RPBE. Of 5 differences over 0.3 eV between those cases, r²SCAN+rVV10 had the right sign in 3, and was off by 0.45 eV (55%) on average. One reference was measured in supercritical CO₂, and one is our slope through two measured rates. No barrier of a metal precursor, or on a nitride, was checked. As a rough test of energies, one molecule's ligand exchanges in r²SCAN+rVV10 released this share of a whole cycle's measured heat, which includes the film's condensation: 72% for Al₂O₃.", "In 97 random steps of this kind, searched with one potential, a second search with twice the tries found a path more than 0.1 eV lower, or one with no barrier, in 16, where barriers averaged 0.9 eV. Three slower ones hadn't ended, and neither search can find a mechanism that wasn't among its routes.", "On our structures, mostly of non-metals, VASP's single points repeated 133 of r²SCAN+rVV10's barriers to 0.008 eV on average (1% of their mean size), and 159 reaction energies to 0.012 eV (1%). A finer k-mesh moved such values by under 0.01 eV on average (under 1%), and by 0.17 eV at most.", "Energies are electronic ones, extrapolated to no smearing, with no zero-point, thermal or entropy terms and no spin–orbit coupling. They hold for this slab and coverage, and the slab's size wasn't varied for this case."], "doubts": ["Some of these results are doubtful; see the notes after them."], "reacting_bonds": {"site_and_mechanism": "at the grafted Ti, with the molecule's proton passed on by an OH bonded to one Ti", "bonds_to_form": ["Ti126–O163", "H164–O117", "H120–N141"], "bonds_to_break": ["O163–H164", "O117–H120"], "bonds_free_to_break_or_stay": ["Ti126–N141"]}, "outcome": "One saddle was found on the path. The path's largest rise is from intermediate 1 to the products apart.", "values": [{"quantity": "barrier, for a later part of the step", "definition": "The energy of the saddle less that of the path's start. In RPBE, another of the path's saddles or minima gives a larger value, which is the one given.", "eV": {"r²SCAN+rVV10": 0.01, "HSE06-D3(BJ)": 0.04, "rev-vdW-DF2": 0.01, "RPBE": 0.04}, "agreement": "The slab's 3 methods with dispersion span 0.03 eV.", "zero_point_term_to_add_eV": {"r²SCAN+rVV10": -0.08}}, {"quantity": "saddle's energy from the gas, for a later part of the step", "definition": "The energy of the saddle less that of the reactants apart. It's negative where the saddle lies below the gas's level.", "eV": {"r²SCAN+rVV10": -0.92, "HSE06-D3(BJ)": -0.72, "rev-vdW-DF2": -0.72, "RPBE": -0.14}, "agreement": "The slab's 3 methods with dispersion agree on the sign, and span 0.20 eV, or 22% of r²SCAN+rVV10's value. RPBE, without dispersion, has the same sign as r²SCAN+rVV10.", "zero_point_term_to_add_eV": {"r²SCAN+rVV10": 0.1}}, {"quantity": "reverse barrier, for a part of the step", "definition": "The energy of the saddle less that of intermediate 1.", "eV": {"r²SCAN+rVV10": 0.16, "HSE06-D3(BJ)": 0.19, "rev-vdW-DF2": 0.14, "RPBE": 0.26}, "agreement": "The slab's 3 methods with dispersion span 0.05 eV, or 31% of r²SCAN+rVV10's value.", "zero_point_term_to_add_eV": {"r²SCAN+rVV10": -0.07}}, {"quantity": "largest rise", "definition": "Each method's own largest rise from one state to a later one, between the reactants and the products, among the states that it calculated. In r²SCAN+rVV10 it's from intermediate 1 to the products apart.", "eV": {"r²SCAN+rVV10": 0.58, "HSE06-D3(BJ)": 0.43, "rev-vdW-DF2": 0.38, "RPBE": 0.15}, "agreement": "The slab's 3 methods with dispersion span 0.20 eV, or 34% of r²SCAN+rVV10's value."}, {"quantity": "adsorption energy", "definition": "The energy of the adsorbed complex less that of the reactants apart. It's negative where the gas binds, before it reacts. Only places near the reacting sites were searched.", "eV": {"r²SCAN+rVV10": -0.57, "HSE06-D3(BJ)": -0.51, "rev-vdW-DF2": -0.5, "RPBE": -0.18}, "agreement": "The slab's 3 methods with dispersion agree on the sign, and span 0.07 eV, or 12% of r²SCAN+rVV10's value. RPBE, without dispersion, has the same sign as r²SCAN+rVV10.", "zero_point_term_to_add_eV": {"r²SCAN+rVV10": 0.11}}, {"quantity": "reaction energy", "definition": "The energy of the products apart less that of the reactants apart. It's negative where the step releases energy. The surface after was relaxed from this path's end, and may not be in its lowest form.", "eV": {"r²SCAN+rVV10": -0.51, "HSE06-D3(BJ)": -0.49, "rev-vdW-DF2": -0.49, "RPBE": -1.03}, "agreement": "The slab's 3 methods with dispersion agree on the sign, and span 0.02 eV, or 4% of r²SCAN+rVV10's value. RPBE, without dispersion, has the same sign as r²SCAN+rVV10."}, {"quantity": "reaction energy before anything leaves", "definition": "The energy of the path's end less that of the reactants apart.", "eV": {"r²SCAN+rVV10": -0.97, "HSE06-D3(BJ)": -0.78, "rev-vdW-DF2": -0.77, "RPBE": -0.26}, "agreement": "The slab's 3 methods with dispersion agree on the sign, and span 0.20 eV, or 21% of r²SCAN+rVV10's value. RPBE, without dispersion, has the same sign as r²SCAN+rVV10.", "zero_point_term_to_add_eV": {"r²SCAN+rVV10": 0.17}}, {"quantity": "desorption energy of what leaves", "definition": "The energy of the products apart less that of the path's end. It includes the surface's relaxation afterwards, and no barrier to it was searched for.", "eV": {"r²SCAN+rVV10": 0.46, "HSE06-D3(BJ)": 0.29, "rev-vdW-DF2": 0.28, "RPBE": -0.76}, "agreement": "The slab's 3 methods with dispersion agree on the sign, and span 0.18 eV, or 39% of r²SCAN+rVV10's value. RPBE, without dispersion, has the opposite sign to r²SCAN+rVV10."}], "notes": ["Where two minima follow each other on the path, the saddle between them wasn't located. They can differ in conformation or in bonding.", "A separate search over sites and conformers found no product of this equation alone that lies more than 0.05 eV below this path's.", "No rate is given, since the barrier or the vibrations that were calculated don't support one."], "states": {"about": "All of these are r²SCAN+rVV10's, unless a key names another method. An atom's number is its place in the cell, and a bonded neighbour is any atom within about 1.3 times the sum of the covalent radii, which at a saddle can be a mere contact. Energies count from the surface before the step, with any arriving gas far away. An imaginary wavenumber is from DFT's curvature along a direction that the optimiser's model gave, so its size is a lower limit. Stiff vibrations are the harmonic ones above 1300 cm⁻¹, of the atoms around the reacting bonds alone. A slab's gap and edges are those of the whole thin slab at its k-points, surface states and underside included, so they aren't the material's own. Those points omit Γ, so they can overstate even the slab's gap, and serve only to compare states. Where a molecule has no bound empty level, its LUMO is a state of its box. The dipole is the whole cell's, and is positive where its positive end is on top.", "in_order": [{"state": "the surface before the step", "is": "a minimum", "lengths_Å": {"H120–N141": 3.89, "O117–H120": 1.0, "Ti126–N141": 1.88}, "bonded_neighbours_Å": {"O117": "H120 1.00, Ti107 1.79", "H120": "O117 1.00", "Ti126": "N141 1.88, N153 1.88, N129 1.88, O122 1.97", "N141": "C140 1.45, C142 1.45, Ti126 1.88"}, "bader_charges_e": {"O117": -1.19, "H120": 0.66, "Ti126": 2.07, "N141": -1.2}, "gap_eV": {"r²SCAN+rVV10": 1.07, "HSE06-D3(BJ)": 2.0}, "band_edges_from_the_vacuum_eV": {"r²SCAN+rVV10": {"highest_filled": -5.34, "lowest_empty": -4.27}, "HSE06-D3(BJ)": {"highest_filled": -5.96, "lowest_empty": -3.96}}, "dipole_e_Å": 0.45}, {"state": "the arriving gas", "is": "a molecule of H₂O", "lengths_Å": {"O163–H164": 0.96}, "stiff_vibrations_per_cm": [1642, 3811, 3913], "bonded_neighbours_Å": {"O163": "H164 0.96, H165 0.96", "H164": "O163 0.96"}, "bader_charges_e": {"O163": -1.13, "H164": 0.57}, "homo_lumo_gap_eV": {"r²SCAN+rVV10": 7.22, "HSE06-D3(BJ)": 7.97}}, {"state": "the adsorbed complex", "is": "a minimum off the path, the lowest that was found with the gas whole, which may lie at another site", "energy_eV": -0.57, "lengths_Å": {"O163–H164": 0.98, "O163–H123": 1.54, "H164–O116": 1.78}, "bonded_neighbours_Å": {"O116": "H125 1.00, Ti105 1.79", "H123": "O115 1.02", "O163": "H164 0.98, H165 0.98", "H164": "O163 0.98"}, "bader_charges_e": {"O116": -1.2, "H123": 0.66, "O163": -1.21, "H164": 0.62, "sum over the atoms from the gas": 0.0}, "gap_eV": {"r²SCAN+rVV10": 0.88, "HSE06-D3(BJ)": 1.79}, "dipole_e_Å": 0.56}, {"state": "the path's start", "is": "a minimum", "energy_eV": -0.93, "lengths_Å": {"Ti126–O163": 2.12, "H164–O117": 1.43, "H120–N141": 1.02, "O163–H164": 1.05, "O117–H120": 3.01, "Ti126–N141": 2.25}, "bonded_neighbours_Å": {"O117": "Ti107 1.71", "H120": "N141 1.02", "Ti126": "N153 1.88, N129 1.89, N141 2.25, O122 1.90, O163 2.12, C154 2.61", "N141": "H120 1.02, C140 1.48, C142 1.48, Ti126 2.25", "O163": "H165 0.97, H164 1.05, Ti126 2.12", "H164": "O163 1.05"}, "bader_charges_e": {"O117": -1.11, "H120": 0.41, "Ti126": 2.14, "N141": -1.09, "O163": -1.25, "H164": 0.65, "sum over the atoms from the gas": 0.01}, "gap_eV": {"r²SCAN+rVV10": 2.02, "HSE06-D3(BJ)": 2.98}, "dipole_e_Å": 1.32}, {"state": "the saddle", "is": "a saddle", "energy_eV": -0.92, "lengths_Å": {"Ti126–O163": 2.06, "H164–O117": 1.23, "H120–N141": 1.02, "O163–H164": 1.17, "O117–H120": 3.15, "Ti126–N141": 2.27}, "angles_deg": {"H164–O163–Ti126": 118, "N141–Ti126–O163": 72, "O163–H164–O117": 175, "H120–O117–H164": 37, "O117–H120–N141": 111, "Ti126–N141–H120": 94}, "imaginary_wavenumber_per_cm": 314, "bonded_neighbours_Å": {"O117": "H164 1.23, Ti107 1.74", "H120": "N141 1.02", "Ti126": "N153 1.89, N129 1.89, N141 2.27, O122 1.91, O163 2.06, C154 2.63", "N141": "H120 1.02, C140 1.48, C142 1.48, Ti126 2.27", "O163": "H165 0.97, H164 1.17, Ti126 2.06", "H164": "O163 1.17, O117 1.23"}, "bader_charges_e": {"O117": -1.13, "H120": 0.41, "Ti126": 2.15, "N141": -1.09, "O163": -1.24, "H164": 0.64}, "gap_eV": {"r²SCAN+rVV10": 1.89, "HSE06-D3(BJ)": 2.85}, "dipole_e_Å": 1.24}, {"state": "intermediate 1", "is": "a minimum", "energy_eV": -1.08, "lengths_Å": {"Ti126–O163": 1.89, "H164–O117": 0.99, "H120–N141": 1.02, "O163–H164": 1.7, "O117–H120": 5.16, "Ti126–N141": 2.38}, "bonded_neighbours_Å": {"O117": "H164 0.99, Ti107 1.81", "H120": "N141 1.02", "Ti126": "N153 1.89, N129 1.92, N141 2.38, O163 1.89, O122 1.96", "N141": "H120 1.02, C142 1.47, C140 1.47, Ti126 2.38", "O163": "H165 0.97, Ti126 1.89", "H164": "O117 0.99"}, "bader_charges_e": {"O117": -1.19, "H120": 0.36, "Ti126": 2.16, "N141": -1.06, "O163": -1.21, "H164": 0.64}, "gap_eV": {"r²SCAN+rVV10": 1.52, "HSE06-D3(BJ)": 2.48}, "dipole_e_Å": 1.16}, {"state": "the path's end", "is": "a minimum", "energy_eV": -0.97, "lengths_Å": {"Ti126–O163": 1.97, "H164–O117": 1.03, "H120–N141": 1.02, "O163–H164": 1.49, "O117–H120": 3.47, "Ti126–N141": 2.29}, "bonded_neighbours_Å": {"O117": "H164 1.03, Ti107 1.79", "H120": "N141 1.02", "Ti126": "N129 1.90, N153 1.90, N141 2.29, O122 1.95, O163 1.97, C154 2.64", "N141": "H120 1.02, C140 1.47, C142 1.48, Ti126 2.29", "O163": "H165 0.97, Ti126 1.97", "H164": "O117 1.03"}, "bader_charges_e": {"O117": -1.19, "H120": 0.41, "Ti126": 2.15, "N141": -1.09, "O163": -1.22, "H164": 0.65}, "gap_eV": {"r²SCAN+rVV10": 1.58, "HSE06-D3(BJ)": 2.53}, "dipole_e_Å": 1.08}, {"state": "the surface after the step", "is": "a minimum", "lengths_Å": {"Ti126–O163": 1.86, "H164–O117": 0.99, "O163–H164": 1.68}, "stiff_vibrations_per_cm": [3171, 3847], "bonded_neighbours_Å": {"O117": "H164 0.99, Ti107 1.81", "Ti126": "N153 1.86, N129 1.88, O163 1.86, O122 1.89", "O163": "H165 0.96, Ti126 1.86", "H164": "O117 0.99"}, "bader_charges_e": {"O117": -1.19, "Ti126": 2.14, "O163": -1.2, "H164": 0.65}, "gap_eV": {"r²SCAN+rVV10": 1.63, "HSE06-D3(BJ)": 2.59}, "band_edges_from_the_vacuum_eV": {"r²SCAN+rVV10": {"highest_filled": -5.45, "lowest_empty": -3.82}, "HSE06-D3(BJ)": {"highest_filled": -6.07, "lowest_empty": -3.49}}, "dipole_e_Å": 0.77}, {"state": "the leaving gas", "is": "a molecule of C₃H₉N", "lengths_Å": {"H120–N141": 1.01}, "bonded_neighbours_Å": {"H120": "N141 1.01", "N141": "H120 1.01, C142 1.45, C140 1.45"}, "bader_charges_e": {"H120": 0.33, "N141": -1.03}, "homo_lumo_gap_eV": {"r²SCAN+rVV10": 5.15, "HSE06-D3(BJ)": 5.6}}]}, "structures": {"about": "Positions in Å of the reacting groups and the atoms that hold them, with the vacuum along +z. The slab is periodic in its plane, so two bonded atoms may be printed a cell apart. The minima and saddles are r²SCAN+rVV10's.", "the path's start": "Ti107 3.76 1.38 15.56; O117 3.72 2.43 16.92; H120 2.78 2.22 19.77; O122 -0.11 2.29 17.07; Ti126 0.38 1.99 18.87; N129 -0.45 3.10 20.17; C139 3.48 1.20 22.16; C140 2.14 1.31 21.45; N141 2.25 1.38 19.98; C142 3.00 0.25 19.36; H143 3.99 0.27 21.94; H144 4.14 2.03 21.88; H145 3.33 1.25 23.24; H146 1.62 2.21 21.76; H147 1.50 0.46 21.71; H148 2.87 0.26 18.28; H149 2.63 -0.69 19.75; H150 4.07 0.33 19.57; N153 -0.33 0.31 19.32; C154 -1.70 0.43 18.82; O163 1.93 3.35 18.36; H164 2.68 2.94 17.75; H165 1.61 4.11 17.85", "the saddle": "Ti107 3.76 1.38 15.55; O117 3.75 2.43 16.93; H120 2.74 2.29 19.91; O122 -0.11 2.30 17.07; Ti126 0.43 2.02 18.88; N129 -0.42 3.15 20.15; C139 3.41 1.22 22.31; C140 2.10 1.32 21.55; N141 2.25 1.42 20.08; C142 3.07 0.34 19.48; H143 3.94 0.29 22.09; H144 4.07 2.06 22.06; H145 3.22 1.25 23.38; H146 1.54 2.20 21.86; H147 1.47 0.45 21.77; H148 2.99 0.39 18.39; H149 2.72 -0.63 19.81; H150 4.13 0.45 19.74; N153 -0.29 0.34 19.33; C154 -1.67 0.44 18.85; O163 2.00 3.25 18.35; H164 2.84 2.80 17.67; H165 1.72 4.02 17.84", "the path's end": "Ti107 3.77 1.37 15.51; O117 3.83 2.45 16.94; H120 2.55 2.47 20.17; O122 -0.12 2.33 17.06; Ti126 0.40 2.11 18.92; N129 -0.54 3.26 20.10; C139 3.12 1.43 22.62; C140 1.87 1.41 21.76; N141 2.13 1.55 20.31; C142 3.07 0.56 19.76; H143 3.75 0.56 22.43; H144 3.71 2.33 22.43; H145 2.85 1.42 23.67; H146 1.21 2.24 22.03; H147 1.30 0.49 21.92; H148 3.05 0.60 18.67; H149 2.78 -0.44 20.07; H150 4.10 0.74 20.08; N153 -0.29 0.39 19.34; C154 -1.67 0.47 18.84; O163 1.97 3.20 18.45; H164 3.05 2.65 17.58; H165 1.76 3.95 17.88"}, "notes_on_the_results": {"doubts": ["The prepared surface is metastable. In r²SCAN+rVV10 the step before also gave a product 0.57 eV lower, in which a further proton or ligand had moved.", "At the path's start O117–H120 parted already. No saddle was located for that, and one may lie higher.", "One of the potential's lowest adsorbed complexes reacted as DFT relaxed it, by this step or another, so there may be a way with no barrier, or a deeper well before the saddle.", "The barrier counts from the path's start, in which a bond has already changed, and which lies 0.36 eV below the whole adsorbed gas."]}, "run_times": ["search for the lowest product with the learned potential PET-MAD and D3(BJ), 2 runs (165 to 175 atoms): 1,088 to 1,095 s each on 16 vCPUs (AMD EPYC, Intel Xeon).", "first guesses at the step's saddles with the learned potential PET-MAD and D3(BJ), 3 runs (165 to 175 atoms): 504 to 717 s each on 16 vCPUs (Intel Xeon).", "relaxations with a learned potential, and not DFT, 4 runs (152 to 165 atoms): 13 to 80 s each on one shared H100.", "checks of the proposed structures with the learned potential PET-MAD and D3(BJ), 4 runs (165 to 175 atoms): 123 to 641 s each on 8 vCPUs (AMD EPYC).", "r²SCAN+rVV10 relaxation in our DFT code, with the learned potential PET-MAD choosing the steps, 20 runs (126 to 165 atoms): 88 to 945 s each on 16 vCPUs (AMD EPYC, Intel Xeon).", "r²SCAN+rVV10 single point in our DFT code, with a search for lower electronic states, 24 runs (126 to 165 atoms): 220 to 1,652 s each on 16 vCPUs (AMD EPYC, AMD EPYC 9755, Intel Xeon, Intel Xeon 6975P-C, Intel Xeon Platinum 8488C).", "r²SCAN+rVV10 relaxation of a molecule in our DFT code, with the learned potential PET-MAD choosing the steps (49 atoms): 85 s on 16 vCPUs (AMD EPYC).", "r²SCAN+rVV10 single point of a molecule in our DFT code, with a search for lower electronic states (49 atoms): 47 s on 16 vCPUs (AMD EPYC).", "relaxations with the learned potential PET-MAD and D3(BJ), 2 runs (152 to 162 atoms): 127 to 278 s each on 16 vCPUs (AMD EPYC, Intel Xeon).", "search for the step's paths with the learned potential PET-MAD and D3(BJ), 2 runs (165 atoms): 11,330 to 12,071 s each on 16 vCPUs (AMD EPYC, Intel Xeon).", "searches for saddles and their ends with a learned potential, and not DFT, 6 runs (165 atoms): 23 to 478 s each on one shared H100.", "turning groups about their bonds, with no energies, 2 runs: 5 s each on 4 vCPUs (AMD EPYC).", "r²SCAN+rVV10 relaxation of a molecule in our DFT code, with the learned potential PET-MAD choosing the steps, 5 runs (3 to 13 atoms): 12 to 50 s each on 8 vCPUs (AMD EPYC, Intel Xeon).", "r²SCAN+rVV10 single point of a molecule in our DFT code, with a search for lower electronic states, 5 runs (3 to 13 atoms): 15 to 62 s each on 8 vCPUs (AMD EPYC, Intel Xeon).", "r²SCAN+rVV10 search for saddles and their ends in our DFT code, with the learned potential PET-MAD choosing the steps, 2 runs (165 atoms): 8,672 to 28,416 s each on 16 vCPUs (AMD EPYC).", "rev-vdW-DF2 single point of a molecule in our DFT code, with a search for lower electronic states, 3 runs (3 to 13 atoms): 11 to 28 s each on 8 vCPUs (AMD EPYC).", "RPBE single point of a molecule in our DFT code, with a search for lower electronic states, 3 runs (3 to 13 atoms): 6 to 16 s each on 8 vCPUs (AMD EPYC).", "HSE06-D3(BJ) single point of a molecule in our DFT code, with a search for lower electronic states, 3 runs (3 to 13 atoms): 12 to 37 s each on 8 vCPUs (AMD EPYC).", "rev-vdW-DF2 single point in our DFT code, with a search for lower electronic states, 3 runs (152 to 165 atoms): 301 to 576 s each on 16 vCPUs (AMD EPYC, Intel Xeon, Intel Xeon 6975P-C).", "RPBE single point in our DFT code, with a search for lower electronic states, 3 runs (152 to 165 atoms): 278 to 497 s each on 16 vCPUs (AMD EPYC, Intel Xeon 6975P-C).", "HSE06-D3(BJ) single point in our DFT code, with a search for lower electronic states, 3 runs (152 to 165 atoms): 38 to 44 s each on one H100.", "r²SCAN+rVV10 force constants by finite differences in our DFT code, 10 runs (152 to 165 atoms): 1,304 to 5,557 s each on 16 vCPUs (AMD EPYC, Intel Xeon, Intel Xeon 6975P-C, Intel Xeon Platinum 8488C).", "r²SCAN+rVV10 force constants by finite differences in our DFT code, 3 runs (3 to 13 atoms): 35 to 287 s each on 8 vCPUs (AMD EPYC).", "rev-vdW-DF2 single points on 5 structures in our DFT code, with a search for lower electronic states (165 atoms): 772 s on 16 vCPUs (AMD EPYC).", "RPBE single points on 5 structures in our DFT code, with a search for lower electronic states (165 atoms): 650 s on 16 vCPUs (AMD EPYC).", "HSE06-D3(BJ) single points on 5 structures in our DFT code, with a search for lower electronic states (165 atoms): 197 s on one H100."]}